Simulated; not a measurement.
{"material": "amorphous WO₃", "defect": "Sb in place of W", "method": "These results are calculated by density functional theory, in the hybrid HSE06 unless a key names another functional. The film is modelled by 6 periodic cells, with no surface, which were chosen from 7 for a low energy and a wide gap. First the learned potential PET-MAD-S 1.6 quenched them from the melt at about 70 K/ps, with springs to keep hot anions from pairing. r²SCAN then aged each by keeping whichever of over 100 local disturbances lowered it, and r²SCAN+rVV10 relaxed it to zero stress. Plain r²SCAN then relaxed its atoms once more. Each site is a random W atom of a cell. The film only relaxes about the defect, and isn't melted or annealed with it, so an impurity that was there during growth may be bonded otherwise. Our plane-wave PAW DFT code relaxed each charge at fixed volume and spin, first in r²SCAN (500 eV) from distorted starts and from the neighbouring charges' structures, and then in HSE06 (450 eV) from the best of those, at Γ. Spin–orbit coupling and zero-point motion are left out. Charged cells have Kumagai and Oba's correction, and vertical levels that of Gake et al., both in our own code, with the film's dielectric constants from perturbation theory in r²SCAN, at Γ in one to three of its cells.", "known_error": "In our tests, mostly on vacancies, H and main-group guests in oxides and nitrides, a site's thermodynamic level in HSE06 moved by 0.05 eV in VASP at the same structures (root mean square), by 0.2 in a cell four times as large, and by 0.2 with 60% more starts, which moved a mean of six sites by 0.1. Most hardly moved, and a few by 1 eV or more. Those starts moved HSE06's vertical levels by 0.4 eV, and formation energies in both HSE06 and r²SCAN by 0.2, apart from two sites in Si₃N₄. Where we compared them, HSE06's gaps of such cells lay from about 1.5 eV under measured ones (SiO₂ and AlN) to about 1 over (Nb₂O₅), so whether a level near an edge is in a real film's gap isn't settled.", "check_against_measurements": "In HSE06, eleven vertical levels in amorphous oxides were 0.9 eV from measured absorption, photoemission and detrapping energies (root mean square), which misses our bar of 0.6, though an absorption also has the attraction that these leave out. The error in a change was 1.2 eV, against 2.1 for predicting none. HSE06's thermodynamic levels in two silicate glasses failed against redox potentials in melts: under 80% of pairs were in order, and changes were worse than predicting none. A melt compensates each charge and these cells don't, and the errors follow the defect's charge, by about 1 eV for each unit.", "definitions": "A level is the Fermi level at which two relaxed charges are equal in energy, whatever barrier lies between them. A vertical level keeps the atoms of its first charge, and has no attraction between electron and hole. Each method's edges are its own highest filled and lowest empty levels of the same cell with nothing added. They can be tail states, and they and the film's own traps can lie on the miscoordinated atoms that a fast quench leaves. U is the level at which a charge gains an electron less that at which it loses one. It is given only at sites where every carrier is on or beside the defect, and the spin on the Sb changes in both steps with no bond between anions made or broken, so its mean needn't be the difference of the mean levels. A carrier counts as spread if under about half of it lies in a sphere of 15 atoms' volume. So small a cell can't hold a shallow, hydrogen-like state. A state with no unpaired electron is spin-restricted. Each method has its own state of each charge, which is the lowest that it found, except that one with a spread carrier has to be 0.7 eV lower to count, and one with a carrier trapped elsewhere 0.5 eV. Charges that weren't tried can be lower, as the film itself can trap further carriers. A bond is any contact within 0.45 Å of the covalent radii's sum that no third atom bridges at over 80°. Formation energies have the Fermi level at the method's own valence edge, and exchange atoms with rhombohedral Sb and bcc W. They leave out what the glass itself gained, where undoing the defect shows a gain. If the Sb held all the change, its formal valence would be the charge plus 6. An atom's spin or share is that in its Voronoi cell.", "charges_tried": ["0", "−1", "−2", "−3"], "site": "3 of 6", "place_angstrom": [6.86, 12.35, 14.35], "bonds_of_the_W_that_was_there_in_r2scan": "O at 1.68, O at 1.81, O at 1.88, O at 1.91, O at 2.05 Å", "the_host_cells_atoms_by_number_of_bonds_in_r2scan": {"O": {"1": 17, "2": 60, "3": 4}, "W": {"5": 13, "6": 14}}, "structure_before_relaxing_made_from_the_r2scan_host": {"lattice_angstrom": [[13.076, 2.743, 0.456], [2.852, 10.944, 2.184], [0.395, 2.059, 14.539]], "positions_angstrom": {"O1": [8.55, 12.13, 15.22], "O2": [10.51, 5.98, 4.17], "O3": [5.85, 3.83, 6.12], "O4": [2.91, 10.72, 3.11], "O5": [12.76, 9.62, 3.88], "O6": [4.72, 9.64, 12.73], "O7": [7.08, 9.39, 11.33], "O8": [12.87, 6.83, 3.3], "O9": [10.05, 4.89, 6.62], "O10": [13.39, 7.77, 11.85], "O11": [3.62, 7.99, 7.64], "O12": [4.78, 4.95, 12.53], "O13": [14.14, 7.93, 5.31], "O14": [7.73, 2.81, 4.44], "O15": [4.32, 8.75, 2.22], "O16": [5.36, 11.27, 7.78], "O17": [4.28, 4.92, 7.91], "O18": [10.1, 7.51, 7.58], "O19": [7.68, 4.61, 8.01], "O20": [5.98, 8.4, 14.82], "O21": [10.49, 11.22, 4.57], "O22": [10.87, 10.92, 14.27], "O23": [13.02, 7.49, 15.55], "O24": [7.53, 10.27, 8.55], "O25": [6.2, 11.68, 1.29], "O26": [10.71, 8.49, 5.16], "O27": [15.04, 8.64, 7.47], "O28": [14.76, 5.8, 6.96], "O29": [2.77, 11.97, 0.78], "O30": [8.43, 6.86, 5.55], "O31": [8.42, 12.11, 6.99], "O32": [10.35, 10.4, 7.93], "O33": [9.4, 5.57, 13.91], "O34": [11.16, 7.65, 13.64], "O35": [6.84, 6.98, 10.2], "O36": [11.23, 9.99, 1.83], "O37": [4.05, 6.64, 10.38], "O38": [4.61, 10.13, 0.04], "O39": [5.66, 3.57, 2.86], "O40": [11.34, 9.56, 16.38], "O41": [10.44, 7.19, 16.1], "O42": [0.83, 9.67, 4.92], "O43": [7.0, 10.67, 13.68], "O44": [9.21, 9.17, 3.04], "O45": [5.45, 9.0, 9.21], "O46": [8.83, 9.38, 15.59], "O47": [13.3, 12.42, 14.07], "O48": [3.81, 6.3, 5.14], "O49": [15.44, 7.12, 3.03], "O50": [1.76, 12.27, 4.91], "O51": [2.87, 2.23, 1.25], "O52": [5.73, 6.54, 6.66], "O53": [5.84, 4.56, 9.98], "O54": [6.24, 2.3, 8.39], "O55": [7.56, 7.81, 7.87], "O56": [4.88, 6.03, 2.67], "O57": [3.48, 8.89, 4.68], "O58": [11.6, 9.11, 10.33], "O59": [13.94, 6.94, 9.09], "O60": [14.42, 9.64, 10.0], "O61": [1.92, 9.33, 0.82], "O62": [5.92, 7.24, 12.45], "O63": [7.08, 13.35, 13.02], "O64": [12.45, 8.51, 8.16], "O65": [5.74, 9.25, 6.57], "O66": [8.31, 8.07, 13.43], "O67": [9.14, 8.62, 9.79], "O68": [13.09, 9.58, 13.94], "O69": [2.41, 6.97, 3.1], "O70": [7.97, 9.53, 5.87], "O71": [7.37, 4.7, 1.19], "O72": [2.16, 5.14, 13.46], "O73": [14.06, 10.79, 16.21], "O74": [3.77, 3.1, 4.56], "O75": [3.19, 10.45, 9.34], "O76": [5.96, 7.81, 4.36], "O77": [6.43, 11.79, 5.38], "O78": [2.98, 10.42, 6.64], "O79": [14.33, 4.87, 4.31], "O80": [12.19, 6.49, 6.43], "O81": [4.96, 5.92, 14.9], "W82": [13.32, 8.36, 10.1], "W83": [6.05, 2.9, 4.58], "W84": [6.25, 8.97, 13.02], "W85": [6.11, 3.97, 8.11], "W86": [5.43, 5.96, 11.06], "W87": [10.3, 6.44, 6.01], "W88": [4.3, 7.65, 3.67], "W89": [3.29, 2.5, -0.5], "W90": [7.25, 8.71, 9.65], "W91": [13.79, 7.16, 7.08], "W92": [2.29, 10.52, 4.94], "W93": [5.59, 4.89, 1.45], "W94": [12.93, 7.74, 13.76], "W95": [9.77, 10.81, 15.77], "W96": [3.7, 6.34, 6.94], "W97": [1.13, 5.73, 3.07], "W98": [10.63, 8.91, 8.68], "W99": [15.82, 5.36, 3.66], "W100": [10.87, 9.71, 3.89], "W101": [6.96, 7.74, 6.19], "W102": [11.5, 5.9, 2.62], "W103": [9.32, 7.13, 14.56], "W104": [7.03, 10.77, 6.8], "W105": [12.69, 11.17, 15.01], "W106": [3.22, 10.26, 1.34], "W107": [4.17, 9.89, 8.09], "Sb108": [6.86, 12.35, 14.35]}}, "gap_in_hse06_ev": 3.6, "gap_in_r2scan_ev": 2.44, "levels": [{"charges": "0/−1", "above_valence_edge_in_hse06_ev": 1.22, "below_conduction_edge_in_hse06_ev": 2.38, "above_valence_edge_in_r2scan_ev": 0.35, "notes_on_hse06": ["Here the spin changes on the atoms beside the Sb, and hardly on the Sb itself."]}, {"charges": "−1/−2", "above_valence_edge_in_hse06_ev": 3.08, "below_conduction_edge_in_hse06_ev": 0.52, "above_valence_edge_in_r2scan_ev": 2.22}, {"charges": "−2/−3", "above_valence_edge_in_hse06_ev": 1.39, "below_conduction_edge_in_hse06_ev": 2.21, "above_valence_edge_in_r2scan_ev": 0.65}, {"charges": "−1/−3", "above_valence_edge_in_hse06_ev": 2.23, "below_conduction_edge_in_hse06_ev": 1.36, "above_valence_edge_in_r2scan_ev": 1.44}], "vertical_levels": [{"from_charge": "0", "to_charge": "−1", "above_valence_edge_in_hse06_ev": 3.41, "below_conduction_edge_in_hse06_ev": 0.19}, {"from_charge": "−2", "to_charge": "−1", "above_valence_edge_in_hse06_ev": 0.54, "below_conduction_edge_in_hse06_ev": 3.06}, {"from_charge": "−2", "to_charge": "−3", "above_valence_edge_in_hse06_ev": 3.17, "below_conduction_edge_in_hse06_ev": 0.43}, {"from_charge": "−3", "to_charge": "−2", "above_valence_edge_in_hse06_ev": 0.11, "below_conduction_edge_in_hse06_ev": 3.48}], "u_by_charge_in_hse06_ev": {"−2": -1.69}, "gained_by_the_glass_itself_in_hse06_ev": 0.45, "gained_by_the_glass_itself_in_r2scan_ev": 0.51, "states_in_hse06": [{"charge": "0", "unpaired_electrons": 1, "carriers": "on or beside the defect", "lowest_of_the_charges_tried_at_fermi_levels": "below 1.22 eV", "formation_energy_in_r2scan_ev": 5.47, "bonds_of_the_added_Sb": "O at 1.86, O at 1.91, O at 1.92, O at 1.93, O at 2.00 Å", "atoms_with_most_spin": [{"atom": "O54", "spin": 0.83, "from_the_added_atom_angstrom": 3.0, "bonds": "W at 1.84 Å"}, {"atom": "O19", "spin": 0.19, "from_the_added_atom_angstrom": 4.9, "bonds": "W at 1.70 Å"}, {"atom": "W85", "spin": -0.1, "from_the_added_atom_angstrom": 3.6, "bonds": "O at 1.70, O at 1.81, O at 1.84, O at 1.89, O at 2.07 Å"}], "other_minima": [{"uncorrected_energy_over_this_in_hse06_ev": 0.15, "unpaired_electrons": 1, "carriers": "some trapped elsewhere in the film"}, {"uncorrected_energy_over_this_in_hse06_ev": 0.27, "unpaired_electrons": 1, "carriers": "some trapped elsewhere in the film"}, {"uncorrected_energy_over_this_in_hse06_ev": 0.67, "unpaired_electrons": 1}], "unpaired_electrons_tried_in_either_method": [1], "starts": {"HSE06": 5, "r²SCAN": 19}, "largest_force_ev_per_angstrom": 0.021, "relaxed_positions_of_atoms_that_moved_over_0.15_angstrom": {"O3": [5.65, 2.58, 7.88], "O7": [7.05, 9.25, 11.36], "O9": [9.88, 5.12, 6.77], "O12": [4.69, 4.84, 12.43], "O14": [6.47, 3.86, 5.42], "O17": [4.29, 4.56, 7.12], "O18": [10.11, 7.75, 7.48], "O19": [7.94, 2.39, 9.43], "O20": [5.73, 8.3, 14.71], "O24": [7.56, 10.15, 8.69], "O30": [8.47, 7.03, 5.45], "O31": [8.09, 12.34, 7.71], "O32": [10.33, 10.54, 8.1], "O33": [9.35, 5.49, 14.1], "O35": [6.95, 6.81, 10.16], "O37": [4.24, 6.24, 10.06], "O38": [4.53, 10.18, -0.1], "O39": [5.04, 3.39, 2.49], "O48": [3.74, 6.39, 5.01], "O53": [6.29, 4.27, 10.39], "O54": [6.21, 0.82, 10.16], "O62": [5.73, 7.22, 12.3], "O63": [7.36, 13.35, 12.86], "O66": [8.21, 7.92, 13.53], "O70": [8.07, 9.63, 6.06], "O71": [7.21, 4.61, 1.29], "O74": [3.78, 3.34, 4.77], "O75": [3.17, 10.28, 9.29], "O77": [6.78, 11.97, 5.62], "O79": [14.63, 4.83, 4.12], "O81": [4.78, 6.0, 14.65], "W83": [5.11, 3.13, 6.07], "W84": [6.09, 9.0, 13.08], "W85": [6.25, 2.56, 9.58], "W88": [4.37, 7.71, 3.52], "W93": [5.43, 4.75, 1.46], "W96": [3.76, 6.29, 6.75], "W99": [16.09, 5.46, 3.58], "W103": [9.2, 7.06, 14.7], "W104": [7.1, 10.82, 7.0]}}, {"charge": "−1", "unpaired_electrons": 0, "lowest_of_the_charges_tried_at_fermi_levels": "above 1.22 eV and below 2.23 eV", "formation_energy_in_r2scan_ev": 5.82, "correction_included_in_hse06_ev": 0.09, "bonds_of_the_added_Sb": "O at 1.85, O at 1.91, O at 1.93, O at 1.93, O at 2.04 Å", "unpaired_electrons_tried_in_either_method": [0], "starts": {"HSE06": 2, "r²SCAN": 12}, "largest_force_ev_per_angstrom": 0.029, "relaxed_positions_of_atoms_that_moved_over_0.15_angstrom": {"O2": [10.57, 5.88, 4.3], "O3": [5.36, 2.32, 7.89], "O6": [4.56, 9.85, 12.74], "O9": [9.93, 5.12, 6.84], "O12": [4.24, 5.31, 12.3], "O14": [6.52, 3.72, 5.68], "O17": [4.26, 4.51, 7.07], "O18": [10.12, 7.79, 7.49], "O19": [7.25, 4.07, 8.56], "O20": [5.8, 8.42, 14.71], "O22": [10.86, 10.77, 14.32], "O25": [6.44, 11.87, 1.11], "O31": [8.11, 12.28, 7.56], "O32": [10.37, 10.58, 8.08], "O33": [9.33, 5.49, 14.09], "O35": [6.98, 6.92, 10.22], "O37": [4.44, 6.13, 9.68], "O38": [4.66, 10.33, 0.02], "O39": [5.05, 3.43, 2.47], "O40": [11.27, 9.56, 16.54], "O53": [6.31, 4.39, 10.93], "O54": [7.34, 1.77, 9.97], "O61": [2.04, 9.28, 0.69], "O62": [5.63, 7.44, 12.23], "O63": [7.37, 13.48, 12.71], "O66": [8.24, 7.93, 13.48], "O70": [8.05, 9.59, 6.01], "O71": [7.2, 4.65, 1.26], "O72": [1.95, 5.03, 13.59], "O74": [3.77, 3.25, 4.76], "O75": [3.17, 10.29, 9.27], "O77": [6.74, 11.92, 5.49], "O79": [14.62, 4.83, 4.07], "O81": [4.8, 6.1, 14.6], "W83": [5.11, 2.99, 6.18], "W84": [6.03, 9.12, 13.06], "W85": [6.29, 3.0, 9.47], "W89": [3.21, 2.63, -0.59], "W93": [5.42, 4.79, 1.42], "W96": [3.78, 6.27, 6.8], "W99": [16.11, 5.46, 3.59], "W103": [9.21, 7.07, 14.67], "Sb108": [6.95, 12.49, 14.21]}}, {"charge": "−2", "unpaired_electrons": 1, "carriers": "on or beside the defect", "formation_energy_in_r2scan_ev": 8.04, "correction_included_in_hse06_ev": 0.03, "bonds_of_the_added_Sb": "O at 1.89, O at 1.98, O at 1.99, O at 2.22, O at 2.33 Å", "atoms_with_most_spin": [{"atom": "Sb108", "spin": 0.43}, {"atom": "O43", "spin": 0.16, "from_the_added_atom_angstrom": 2.0, "bonds": "W at 1.91, Sb at 1.99 Å"}, {"atom": "O54", "spin": 0.1, "from_the_added_atom_angstrom": 2.2, "bonds": "W at 1.78, Sb at 2.22 Å"}], "other_minima": [{"uncorrected_energy_over_this_in_hse06_ev": 0.1, "unpaired_electrons": 1, "carriers": "some trapped elsewhere in the film"}], "unpaired_electrons_tried_in_either_method": [1], "starts": {"HSE06": 2, "r²SCAN": 21}, "largest_force_ev_per_angstrom": 0.037, "relaxed_positions_of_atoms_that_moved_over_0.15_angstrom": {"O1": [8.39, 13.26, 15.78], "O2": [10.42, 6.1, 3.95], "O3": [5.31, 3.6, 6.53], "O4": [2.78, 10.75, 3.01], "O5": [12.81, 9.43, 3.97], "O6": [4.84, 9.39, 13.02], "O9": [10.07, 4.78, 6.27], "O10": [13.55, 7.98, 11.94], "O11": [3.49, 8.08, 7.56], "O12": [5.0, 4.91, 12.81], "O13": [14.44, 7.67, 4.98], "O14": [7.59, 2.7, 5.31], "O15": [4.21, 8.74, 2.11], "O17": [4.15, 5.17, 8.04], "O18": [10.26, 7.13, 7.6], "O19": [7.0, 3.32, 8.49], "O20": [6.37, 8.54, 15.07], "O21": [11.0, 11.27, 4.97], "O22": [10.49, 11.47, 14.52], "O23": [13.22, 7.58, 15.49], "O24": [7.57, 10.12, 8.63], "O25": [5.13, 11.12, 1.63], "O27": [14.98, 8.59, 7.24], "O31": [8.32, 12.16, 7.19], "O32": [11.14, 9.68, 8.62], "O33": [9.14, 5.69, 13.74], "O34": [11.25, 7.54, 13.52], "O35": [6.68, 6.95, 10.23], "O36": [11.12, 9.95, 2.07], "O37": [4.04, 6.96, 11.22], "O38": [4.01, 9.97, -0.45], "O39": [6.43, 4.38, 3.69], "O40": [11.36, 9.44, 16.12], "O41": [10.74, 6.92, 15.93], "O42": [0.81, 9.84, 4.89], "O43": [6.94, 10.96, 13.44], "O44": [9.17, 9.95, 3.42], "O46": [8.42, 10.51, 16.07], "O47": [12.99, 12.37, 14.03], "O49": [15.48, 7.09, 2.56], "O51": [3.54, 2.05, 0.79], "O53": [5.48, 4.68, 10.2], "O54": [4.46, 2.27, 9.13], "O58": [11.73, 7.48, 10.36], "O59": [14.63, 5.95, 10.28], "O60": [14.85, 8.71, 9.82], "O61": [1.78, 9.31, 0.93], "O62": [6.34, 7.25, 12.74], "O63": [6.55, 13.92, 13.88], "O64": [13.03, 7.4, 8.33], "O66": [8.62, 8.46, 13.7], "O67": [9.07, 8.31, 9.91], "O68": [12.8, 9.65, 13.92], "O69": [2.37, 6.94, 2.93], "O70": [8.03, 9.45, 6.01], "O71": [7.87, 5.04, 1.42], "O72": [2.25, 4.75, 13.31], "O73": [13.87, 10.86, 16.1], "O74": [4.23, 3.11, 3.8], "O75": [3.22, 10.6, 9.21], "O77": [6.67, 11.65, 5.28], "O78": [3.1, 10.51, 6.53], "O79": [14.73, 4.73, 3.52], "O80": [12.2, 6.46, 5.99], "O81": [5.77, 5.86, 15.73], "W82": [13.75, 7.47, 10.15], "W83": [5.97, 3.02, 4.99], "W84": [6.47, 9.11, 13.35], "W85": [5.37, 3.73, 8.65], "W86": [5.47, 6.15, 11.54], "W87": [10.27, 6.38, 5.78], "W89": [3.19, 1.59, -1.04], "W90": [7.08, 8.71, 9.72], "W91": [13.83, 7.07, 6.6], "W92": [2.3, 10.62, 4.8], "W93": [6.12, 5.09, 1.97], "W94": [13.02, 7.64, 13.7], "W95": [9.43, 11.87, 16.09], "W96": [3.6, 6.45, 6.87], "W97": [1.13, 5.72, 2.74], "W98": [10.64, 8.13, 9.07], "W99": [16.16, 5.42, 2.93], "W100": [10.95, 9.83, 4.1], "W102": [11.55, 5.96, 2.45], "W103": [9.52, 7.15, 14.5], "W105": [12.31, 11.11, 14.92], "W106": [3.2, 10.16, 1.21], "W107": [4.18, 10.0, 7.97], "Sb108": [5.85, 12.52, 12.83]}}, {"charge": "−3", "unpaired_electrons": 0, "carriers": "on or beside the defect", "lowest_of_the_charges_tried_at_fermi_levels": "above 2.23 eV", "formation_energy_in_r2scan_ev": 8.7, "correction_included_in_hse06_ev": 0.25, "bonds_of_the_added_Sb": "O at 1.96, O at 2.00, O at 2.01 Å", "unpaired_electrons_tried_in_either_method": [0, 2], "starts": {"HSE06": 1, "r²SCAN": 32}, "largest_force_ev_per_angstrom": 0.036, "relaxed_positions_of_atoms_that_moved_over_0.15_angstrom": {"O1": [8.37, 13.24, 15.77], "O2": [10.42, 6.09, 3.95], "O3": [5.43, 3.73, 6.47], "O5": [12.81, 9.38, 4.0], "O6": [4.92, 9.37, 12.96], "O9": [10.04, 4.79, 6.27], "O10": [13.61, 8.11, 11.99], "O11": [3.51, 8.09, 7.58], "O12": [5.0, 4.89, 12.84], "O13": [14.42, 7.64, 5.04], "O14": [7.62, 2.65, 5.22], "O15": [4.19, 8.68, 2.14], "O17": [4.17, 5.2, 8.11], "O18": [10.21, 7.16, 7.56], "O19": [7.32, 3.86, 8.33], "O20": [6.39, 8.51, 15.07], "O21": [11.07, 11.28, 5.0], "O22": [10.49, 11.47, 14.55], "O23": [13.25, 7.6, 15.48], "O25": [5.14, 11.07, 1.68], "O27": [14.98, 8.58, 7.32], "O28": [14.59, 5.79, 7.11], "O31": [8.29, 12.2, 7.22], "O32": [10.84, 9.9, 8.29], "O33": [9.22, 5.65, 13.71], "O34": [11.31, 7.5, 13.51], "O36": [11.12, 9.94, 2.09], "O37": [4.06, 6.91, 11.22], "O38": [4.05, 9.88, -0.38], "O39": [6.49, 4.39, 3.65], "O40": [11.38, 9.43, 16.14], "O41": [10.77, 6.9, 15.92], "O42": [0.83, 9.82, 4.91], "O43": [7.02, 10.87, 13.54], "O44": [9.19, 10.05, 3.44], "O46": [8.47, 10.49, 16.16], "O47": [13.0, 12.38, 14.06], "O49": [15.48, 7.07, 2.59], "O51": [3.53, 2.04, 0.78], "O53": [5.59, 4.7, 10.25], "O54": [5.11, 2.3, 8.94], "O58": [11.69, 8.08, 10.39], "O59": [14.69, 6.66, 9.94], "O60": [14.52, 9.46, 9.79], "O61": [1.78, 9.29, 0.95], "O62": [6.42, 7.2, 12.72], "O63": [6.53, 13.82, 13.88], "O64": [12.76, 7.77, 8.26], "O66": [8.67, 8.42, 13.69], "O67": [9.09, 8.36, 9.78], "O68": [12.8, 9.66, 13.94], "O69": [2.37, 6.89, 2.98], "O70": [8.02, 9.47, 6.0], "O71": [7.9, 4.98, 1.38], "O72": [2.26, 4.68, 13.29], "O73": [13.89, 10.84, 16.13], "O74": [4.29, 3.12, 3.76], "O75": [3.22, 10.62, 9.23], "O77": [6.69, 11.67, 5.29], "O78": [3.11, 10.5, 6.54], "O79": [14.74, 4.69, 3.49], "O80": [12.15, 6.5, 6.01], "O81": [5.79, 5.84, 15.72], "W82": [13.66, 8.03, 10.11], "W83": [6.01, 3.04, 4.94], "W84": [6.54, 9.07, 13.34], "W85": [5.64, 3.9, 8.57], "W86": [5.49, 6.09, 11.56], "W87": [10.22, 6.39, 5.78], "W89": [3.2, 1.5, -1.09], "W91": [13.74, 7.16, 6.66], "W93": [6.15, 5.08, 1.93], "W94": [13.09, 7.58, 13.69], "W95": [9.44, 11.88, 16.11], "W97": [1.14, 5.66, 2.75], "W98": [10.66, 8.34, 8.9], "W99": [16.19, 5.36, 2.92], "W100": [10.97, 9.84, 4.12], "W102": [11.56, 5.94, 2.47], "W103": [9.58, 7.11, 14.48], "W105": [12.32, 11.1, 14.93], "W106": [3.23, 10.11, 1.24], "Sb108": [5.86, 12.33, 12.8]}}]}